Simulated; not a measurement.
{"formula": "Sr2ZnWO6", "space_group": "I4/m", "property": "surface energy and band edges", "of": {"face": "(1 1 2)", "termination": "2 O, with O at 1.11 Å beneath it as cut"}, "method": {"name": "r²SCAN on a slab, with HSE06 for the band edges that are marked so", "program": "dft", "known_error": "In our tests on ten faces, ionisation energies were on average 0.4 eV off in HSE06 and 0.8 in r²SCAN, and up to 1.1 and 1.7 too low (MgO), and seven faces' affinities 0.3 and 0.4 eV off on average, and up to 0.9 and 1.2; the surface energy is untested."}, "notes": ["The band edges are the crystal's own, and leave out the face's states in the gap.", "The cut parts a slightly buckled plane of atoms, and a face that ends in the whole plane can have very different values.", "The cut breaks 27.0 Sr–O (2.59 to 3.05 Å) and 9.0 Zn–O (2.08 to 2.09 Å) bonds per nm², for the two new faces together.", "The slab is bare and stoichiometric. A learned potential (PET-OMat) chose its cut and starting positions, from which r²SCAN relaxed it, with its middle held. A reconstruction may have been missed.", "The values leave out spin–orbit coupling.", "The remaining notes are on the crystal's structure and ground state.", "In a wide-gap oxide of Ti, V, Nb, Ta, Mo or W, the gap in r²SCAN is typically 0 to 15% below the measured edge of absorption, by our tests."], "caution": "Some of these results are doubtful; see the notes after them.", "values": {"surface_energy_J_per_m2": 1.05, "ionisation_energy_eV": 6.56, "electron_affinity_eV": 3.15, "ionisation_energy_hse06_eV": 7.42, "electron_affinity_hse06_eV": 2.81, "gap_at_face_eV": 3.04, "filled_surface_states_above_valence_top_eV": 0.37, "tensile_surface_stress_averaged_over_directions_N_per_m": 0.4, "outer_atoms_move_out_from_slab_middle_A": {"O": -0.09}}, "structure": {"cell": {"a": 5.575, "c": 8.031}, "sites": [["Sr", "4d", 0, 0.5, 0.25], ["Zn", "2a", 0, 0, 0], ["W", "2b", 0, 0, 0.5], ["O", "4e", 0, 0, 0.2609], ["O", "8h", 0.2187, 0.3024, 0]], "relaxed_in": "r²SCAN", "starting_structure": "a calculated one from the Materials Project", "slab": {"atoms": 60, "thickness_A": 16.9, "surface_cell": {"a": 5.63, "b": 7.88, "gamma": 90.0}}}, "ground_state": {"method": "r²SCAN", "program": "dft", "energy_above_hull_meV_per_atom": 0, "magnetic_order": "none"}, "notes_on_the_results": {"notes": ["The surface stress isn't converged with thickness: a thinner slab gives 0.6 N/m."]}, "run_times": {"this_property": ["The learned potential PET-OMat, first guess at the structure, which DFT may not use (10 atoms): 9 s on 4 vCPUs (AMD EPYC).", "The learned potential PET-OMat, screening and relaxations of candidate slabs, 3 runs (at most 128 atoms): from 80 s (1 face) to 15 min (12 faces) on 16 vCPUs (AMD EPYC), summing to 18 min.", "r²SCAN relaxation in a fixed cell, 6 runs (cell with vacuum): from 20 s (40 atoms, 9 k-points, 6 steps) to 75 s (100 atoms, 6 k-points, 9 steps) on 16 vCPUs (AMD EPYC), summing to 4.1 min.", "r²SCAN single point, 9 runs: from 13 s (20 atoms, 72 k-points) to 49 s (100 atoms, 12 k-points, cell with vacuum) on 16 vCPUs (AMD EPYC), summing to 3.4 min.", "r²SCAN single point, 3 runs: from 8 s (10 atoms, 108 k-points) to 30 s (40 atoms, 6 k-points, cell with vacuum) on 4 vCPUs (AMD EPYC), summing to 49 s.", "r²SCAN single point with band energies, 3 runs (12 k-points, cell with vacuum): from 51 s (60 atoms, bands at 22 k-points) to 2.1 min (100 atoms, bands at 22 k-points) on 16 vCPUs (AMD EPYC), summing to 4.0 min.", "r²SCAN single point with band energies (10 atoms, 4×4×4 k-mesh, bands at 1 k-point): 5 s on 4 vCPUs (AMD EPYC).", "HSE06 single point with band energies (10 atoms, 4×4×4 k-mesh, bands at 4 k-points): 14 s on 16 vCPUs (AMD EPYC).", "HSE06 single point, 3 runs (6 k-points, cell with vacuum): from 6.3 min (40 atoms) to 37 min (60 atoms) on 16 vCPUs (AMD EPYC), summing to 53 min.", "Together these used 22 vCPU-hours.", "These runs were for 3 cuts of its faces together."]}}